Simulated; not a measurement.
{"formula": "Co4Ir3", "space_group": "Immm", "property": "relaxed structure and formation energy", "method": {"name": "r²SCAN", "program": "dft", "known_error": "On magnetic metals in our tests, it missed measured formation enthalpies by 0.08 eV per atom and volumes by 2% on average. Its competing phases and elements may have used one too. Put on one zero, their energies agreed within 0.13 meV per atom in nine of ten, but about one magnetic run in fifty ended in another state."}, "notes": ["A learned potential took the relaxation's first steps, and DFT finished it. No distortion of lower symmetry was looked for, except any that an order of spins or orbitals brings, so the crystal may be unstable against one.", "The values with spin–orbit coupling rest on a further run, with no atom moved and the spins started along c. All the others leave it out.", "The hull is built from a list of measured and predicted phases of these elements, in the same method. Most of those were relaxed by a learned potential and then loosely by DFT, which in a few left the potential's cell as it was.", "In our tests the cohesive energies of 22 transition metals missed by 0.4 eV per atom on average, and a compound carries its elements' errors in proportion.", "The states at the Fermi level are averaged over about 0.1 eV.", "A label such as Co1 counts that element's sites, in the structure's order.", "The formation energy is relative to ferromagnetic fcc Co (lower in r²SCAN than its usual form) and fcc Ir.", "Our list of phases has no other structure of this formula, so none was compared.", "r²SCAN puts the magnetic metals Cr, Fe and Co too low in energy beside many of their compounds, so one that has been made can seem unstable, most of all where that element is among its competing phases. In our tests, the formation energies of CoSb, Co₂P, Zr₂Co, HfCo₂, FeGe, FeSi and Cr₃Si lay about 0.1 to 0.2 eV per atom above measured ones, but those of Pt's alloys with Cr or Fe (CrPt₃, FePt, FePt₃ and Fe₃Pt) lay about as far below.", "r²SCAN can give a metal moments that are too large, or that the real one lacks, and can choose the wrong order."], "values": {"formation_energy_eV_per_atom": 0.078, "energy_above_hull_meV_per_atom": 78, "cohesive_energy_eV_per_atom": 5.68, "band_gap_eV": 0.0, "states_at_fermi_level_per_eV_per_atom": 1.12, "unenhanced_sommerfeld_coefficient_mJ_per_K2_per_mol_of_atoms": 2.64, "density_g_per_cm3": 15.38, "volume_Å3_per_atom": 12.53, "magnetic_order": "antiferromagnetic", "kind_of_order_is_decided_in_this_method": true, "net_moment_μB_per_formula_unit": 0.0, "formation_energy_with_spin_orbit_eV_per_atom": 0.071, "band_gap_with_spin_orbit_eV": 0.0, "states_at_fermi_level_with_spin_orbit_per_eV_per_atom": 1.18, "dimensions_of_bonding": 3, "is_polar": false, "nearest_neighbours_Å": {"Co–Ir": 2.56}, "neighbours": {"Co1": "5 Ir (1 at 2.56 and 4 at 2.57 Å) and 7 Co (4 at 2.59, 1 at 2.61 and 2 at 2.66 Å) [cuboctahedron]", "Co2": "8 Ir (4 at 2.60 and 4 at 2.61 Å) and 4 Co (1 at 2.61, 1 at 2.65 and 2 at 2.66 Å) [cuboctahedron]", "Ir1": "8 Co at 2.60 Å and 4 Ir at 2.66 Å [cuboctahedron]", "Ir2": "9 Co (1 at 2.56, 4 at 2.57 and 4 at 2.61 Å) and 3 Ir at 2.66 Å [cuboctahedron]"}, "lowest_mixture_of_other_formulas": [{"formula": "Co", "share_of_atoms": 0.571}, {"formula": "Ir", "share_of_atoms": 0.429}], "energy_above_that_mixture_meV_per_atom": 78}, "structure": {"cell": {"a": 2.655, "b": 3.606, "c": 18.316}, "sites": [["Co", "4i", 0, 0, 0.2854], ["Co", "4i", 0, 0, 0.4276], ["Ir", "2a", 0, 0, 0], ["Ir", "4i", 0, 0, 0.1454]], "relaxed_in": "r²SCAN", "before_relaxation": {"source": "a calculated one from the Alexandria database", "space_group": "Immm", "cell": {"a": 2.644, "b": 3.597, "c": 18.3}, "sites": [["Co", "4i", 0, 0, 0.2851], ["Co", "4i", 0, 0, 0.4284], ["Ir", "2a", 0, 0, 0], ["Ir", "4i", 0, 0, 0.1452]]}}, "run_times": {"relaxation_and_ground_state": ["The learned potential PET-OMat, first guess at the structure, which DFT may not use (7 atoms): 9 s on 4 vCPUs (AMD EPYC).", "r²SCAN single point, 11 runs: from 9 s (7 atoms, 100 k-points, spin-polarised) to 49 s (14 atoms, 192 k-points, spin-polarised, light settings) on 4 vCPUs, summing to 4.8 min.", "r²SCAN single point, 21 runs (spin-polarised): from 8 s (14 atoms, 196 k-points, light settings) to 60 s (28 atoms, 288 k-points) on 16 vCPUs (AMD EPYC), summing to 5.9 min.", "r²SCAN relaxation, 5 runs (spin-polarised): from 10 s (7 atoms, 392 k-points, 7 steps) to 66 s (28 atoms, 132 k-points, 7 steps) on 16 vCPUs (AMD EPYC), summing to 2.4 min.", "r²SCAN single point, 11 runs (spin-polarised, light settings): from 45 s (7 atoms, 392 k-points) to 3.8 min (14 atoms, 192 k-points) on 4 vCPUs, summing to 19 min.", "r²SCAN single point with band energies (14 atoms, 576 k-points, bands at 254 k-points, spin-polarised): 40 s on 16 vCPUs (AMD EPYC).", "r²SCAN single point with density of states (14 atoms, 126 k-points, 1,008-point k-mesh for the density of states, spin-polarised): 34 s on 16 vCPUs (AMD EPYC).", "r²SCAN+SOC single point with density of states (14 atoms, 126 k-points, 1,008-point k-mesh for the density of states): 9.4 min on 16 vCPUs (AMD EPYC).", "Together these used 6.6 vCPU-hours."]}}